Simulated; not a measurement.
{"formula": "Ca2MgSb2", "space_group": "Cmc2_1", "property": "orbital make-up of the electronic states", "method": {"name": "r²SCAN+rVV10, with Löwdin's projections of the states", "program": "our DFT code", "known_error": "In our tests on 61 crystals, our DFT code and VASP agreed within 0.05 eV on a centre and 1 point on a share nine times in ten, but another choice of orbitals often changes a share by 10 to 60% of itself, and typically moves a centre by 0.1 eV, or by 0.3 for an early metal's d and 0.7 for a metal's p."}, "notes": ["Our DFT code projects the states on free atoms' orbitals, made orthogonal by Löwdin's method, and our own script averages over energy, so counts and shares are approximate.", "A shell's centre is the mean energy of the middle 80% of its filled states, over all its element's atoms, and its marks are the means around their 10% and 90% points. Its count includes its share of the bonds, so a formally empty shell has one too.", "Energies are from the valence-band top, and states are counted down to −17 eV. A shell may have gaps between its marks, so its centre is a mean and needn't be a level. Weight in a distant band can pull a mark far out, and the centre too.", "The shares of the highest filled and the lowest empty state are means over any states that are degenerate with them. Those within 0.3 eV can differ, since a flatter band nearby can outweigh that state.", "The rest of the states lies in shells that aren't named, such as most elements' outer s, or in no orbital, as between the atoms. Most metals' empty p shells aren't projected on, so their neighbours' counts and shares take in part of that weight.", "The empty d shell of Ca is projected on for the shares, and not for the counts.", "The d shell of Ca is wide enough to take in part of the neighbours' states, so its weight in the filled states can be too high.", "These states are calculated without spin–orbit coupling, which would split Sb 5p.", "The remaining notes are on the crystal's structure and ground state.", "Without spin–orbit coupling, a narrow gap in r²SCAN+rVV10 of a compound of Sb, Te, Hg or Tl can be too wide as well as too narrow.", "With spin–orbit coupling a gap in r²SCAN+rVV10 is usually too narrow, so it needn't be nearer the real one than the gap without."], "structure": {"cell": {"a": 4.631, "b": 17.309, "c": 7.39}, "sites": [["Ca", "4a", 0, 0.0254, 0], ["Ca", "4a", 0, 0.1987, 0.3209], ["Mg", "4a", 0, 0.4013, 0.1663], ["Sb", "4a", 0, 0.177, 0.767], ["Sb", "4a", 0, 0.4349, 0.7834]], "relaxed_in": "r²SCAN+rVV10", "starting_structure": "a calculated one from the Open Quantum Materials Database"}, "values": {"filled_shells": {"Sb 5s": {"electrons_per_atom": 1.8, "centre_eV": -8.86, "lower_mark_eV": -9.3, "upper_mark_eV": -7.3}, "Sb 5p": {"electrons_per_atom": 4.9, "centre_eV": -1.9, "lower_mark_eV": -3.5, "upper_mark_eV": -0.9}}, "shares_within_0.3_eV_of_the_valence_band_top_percent": {"Sb 5p": 84, "Ca 3d": 12, "the rest": 3}, "shares_within_0.3_eV_of_the_conduction_band_bottom_percent": {"Ca 3d": 72, "Sb 5p": 3, "Sb 5s": 1, "the rest": 24}, "shares_of_the_highest_filled_state_percent": {"Sb 5p": 87, "Ca 3d": 10, "the rest": 3}, "shares_of_the_lowest_empty_state_percent": {"Ca 3d": 72, "Sb 5p": 1, "Sb 5s": 1, "the rest": 26}}, "ground_state": {"method": "r²SCAN+rVV10", "program": "our DFT code", "energy_above_hull_meV_per_atom": 0, "magnetic_order": "none"}, "run_times": {"this_property": ["Our DFT code, r²SCAN+rVV10 single point with density of states, 2 runs (10 atoms, 196 k-points, 1,352-point k-mesh for the density of states): 63 to 65 s each on 16 vCPUs (AMD EPYC).", "Of these, the runs added for the analysis of the shells (methods run: r²SCAN+rVV10) used 17 vCPU-minutes.", "Of these, the runs added for the analysis of the band edges (methods run: r²SCAN+rVV10) used 17 vCPU-minutes.", "A calculation may also rest on runs that weren't added for it."]}}